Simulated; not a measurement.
{"series": "HF through sheets with two chalcogen vacancies, one in each face and as close as they can be", "what_changes": "the sheet", "about": "These values are gathered from the members' own records, and the series may have further members that aren't given here. A pair of members is compared in the methods that have both. The methods disagree on it if two put it in opposite orders, each by more than any stated margin, and it's otherwise too close to tell if one is within that margin. Signs are counted likewise. A percentage is null where the mean size is within the margin. Agreement between methods doesn't show that they're right.", "quantities": [{"quantity": "the lowest unbonded minimum that was found at the opening before any hump of the way through, from above, over the free gas and the empty sheet (negative where it binds), in eV", "methods_and_checks": ["Plane-wave PAW DFT in VASP 6.6.1, on a neutral, free-standing sheet. r²SCAN+rVV10 (in TaS₂ and NbS₂, rev-vdW-DF2) relaxed the minima and paths, which the learned potential PET-MAD-S 1.6 proposed, and the other functionals are single points at its structures. Energies are static, with no zero-point terms. This kind missed four of its five marks against measurements, in r²SCAN+rVV10, one of them only for want of two rates. The barriers out of bilayer silica's cage for Ar, Kr and Xe are 1% under, 11% over and 22% over those that we infer from release temperatures on Ru (Zhong et al., Adv. Funct. Mater. 29, 1806583), so their rise from Ar to Xe is 57% too steep. Ten wells on graphene are 19% deeper in all than values scaled from graphite's, and neon's twice as deep. Three wells' heights are within 4%. Of twelve measured limits on rates through perfect sheets, ten are met, and for two we have no rate. We found no measured barrier for a known vacancy, boundary or hole, so those are unchecked. The search can miss a lower path or minimum. Eight random cases were searched again, harder and from another seed: seven gave the same within 2 meV, and one a top 16% higher. In cells 1.8 times as large, three cases on graphene and h-BN had tops and wells within 7%. The other functionals are at the main one's lattice constant, so part of their spread is strain. In graphene and h-BN, RPBE gains about 0.8 eV for each Å by which the sheet's bonds lengthen in all, which can be most of a low barrier, and rev-vdW-DF2 a third of that. On the chalcogenides that turns the relaxations' noise into up to 0.01 eV, or all of helium's well. "], "members": [{"member": "monolayer 1H-MoS₂", "r²SCAN+rVV10": -0.226, "HSE06+D3(BJ)": -0.217, "rev-vdW-DF2": -0.193, "RPBE+D3(0)": -0.227}, {"member": "monolayer 1H-WSe₂", "r²SCAN+rVV10": -0.33, "HSE06+D3(BJ)": -0.31, "rev-vdW-DF2": -0.31, "RPBE+D3(0)": -0.4}, {"member": "monolayer 1H-WS₂", "r²SCAN+rVV10": -0.262, "HSE06+D3(BJ)": -0.242, "rev-vdW-DF2": -0.234, "RPBE+D3(0)": -0.319}], "agreement": {"margin": 0.02, "all methods": {"on_each_member's_sign": {"agree": 3, "disagree": 0}, "on_each_pair's_order": {"agree": 3, "disagree": 0}}, "HSE06+D3(BJ) against r²SCAN+rVV10": {"on_each_member's_sign": {"agree": 3, "disagree": 0}, "on_each_pair's_order": {"agree": 3, "disagree": 0}, "mean_difference": 0.0163, "mean_absolute_difference_as_percent_of_the_mean_size": 6.0, "mean_absolute_difference_in_changes_between_members_as_percent_of_their_mean_size": 10.6}, "rev-vdW-DF2 against r²SCAN+rVV10": {"on_each_member's_sign": {"agree": 3, "disagree": 0}, "on_each_pair's_order": {"agree": 3, "disagree": 0}, "mean_difference": 0.027, "mean_absolute_difference_as_percent_of_the_mean_size": 9.9, "mean_absolute_difference_in_changes_between_members_as_percent_of_their_mean_size": 12.5}, "RPBE+D3(0) against r²SCAN+rVV10": {"on_each_member's_sign": {"agree": 3, "disagree": 0}, "on_each_pair's_order": {"agree": 3, "disagree": 0}, "mean_difference": -0.0427, "mean_absolute_difference_as_percent_of_the_mean_size": 15.6, "mean_absolute_difference_in_changes_between_members_as_percent_of_their_mean_size": 66.3}}}]}